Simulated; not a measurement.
{"formula": "Li4US4", "space_group": "C2/m", "property": "refractive index and optical absorption", "method": {"name": "r²SCAN by independent particles, moved to HSE06's gap, without excitons, local fields, phonons or spin–orbit coupling", "program": "dft", "known_error": "We have no test on magnets, and in our tests on 54 other crystals with direct gaps over 1.2 eV, it missed the refractive index measured below the gap by 3% on average."}, "notes": ["Spin–orbit coupling, which is left out, splits a partly filled f shell, and may change the gap and this spectrum markedly.", "The onsets share the error of HSE06's gap. We have no test on such magnets, and in our tests on four magnetic dioxides of actinides HSE06 missed the measured gap by 0.3 eV on average.", "The remaining notes are on the crystal's structure and ground state.", "A partly filled 5f shell has several states in r²SCAN, and a calculation can end in one that is up to 0.1 eV per atom above the lowest, with another gap and another ranking of the magnetic orders.", "The ground state's moments on uranium are the spins alone, without the orbital moments that spin–orbit coupling brings. The real moments on uranium, and their order, may be quite different, or they may vanish.", "r²SCAN puts the filled 5f levels of uranium too high and the empty ones too low, so the real gap may be much wider than r²SCAN's.", "With spin–orbit coupling a gap in r²SCAN is usually too narrow, so it needn't be nearer the real one than the gap without.", "r²SCAN can choose the wrong magnetic order, or give one to a crystal that really has none."], "caution": "Some of these results are doubtful; see the notes after them.", "values": {"refractive_index_at_long_wavelengths": 2.06, "electronic_permittivity": 4.25, "refractive_index_at_589_nm": 2.15, "refractive_index_at_589_nm_by_polarisation": {"at 20° from a": 2.04, "at 55° from c": 2.1, "along b": 2.29}, "birefringence_at_long_wavelengths": 0.173, "birefringence_at_589_nm": 0.254, "abbe_number": null, "onset_of_direct_absorption_at_1_per_μm_eV": 3.21, "onset_above_band_gap_eV": 0.51, "onset_of_direct_absorption_at_10_per_μm_eV": 3.34, "direct_absorption_at_589_nm_per_μm": 0, "efficiency_of_an_ideal_solar_cell_0.5_μm_thick_by_direct_absorption_percent": 2.9}, "structure": {"cell": {"a": 12.56, "b": 3.92, "c": 9.346, "beta": 125.4}, "sites": [["Li", "4i", 0.2032, 0, 0.8164], ["Li", "4i", 0.3492, 0, 0.6235], ["U", "2a", 0, 0, 0], ["S", "4i", 0.2334, 0, 0.3066], ["S", "4i", 0.4188, 0, 0.1202]], "relaxed_in": "r²SCAN", "starting_structure": "a calculated one from the Alexandria database"}, "ground_state": {"method": "r²SCAN", "program": "dft", "energy_above_hull_meV_per_atom": 26, "magnetic_order": "antiferromagnetic"}, "notes_on_the_results": {"notes": ["Every transition is moved up by 2.04 eV, which makes the least direct gap 2.74 eV, as in HSE06. The band gap in HSE06 is 2.70 eV, and without phonons nothing is absorbed between the two. The spectrum's run in the DFT code moved the transitions up by 1.88 eV, and our own script moved them from there to HSE06's direct gap, keeping their dipoles and finding the change in ε₁ by the Kramers–Kronig relation.", "The transition across r²SCAN's least direct gap is forbidden or nearly so: its Kane energy 2|p|²/m is under 0.01 eV. No transition at that point up to 3.0 eV higher has a mean Kane energy of 1 eV.", "Direct absorption that is under 1 per μm, but can still matter in a thick piece, begins at the least direct gap of 2.74 eV.", "Some polarisation reaches 1 per μm at 3.08 eV, and at 3.77 eV all of them do, a spread of 0.68 eV. The first polarisation lies along b and the last at 60° from c, 90° apart.", "Up to 10 eV, the mean ε₂, smoothed by 0.1 eV, has peaks of 3.4 at 3.4 eV, 5.4 at 7.4 eV and 7.3 at 9.8 eV.", "The mean index rises by 0.0794 from 656 to 486 nm, for an Abbe number of 14.4, which doesn't count, since the crystal absorbs at or near those wavelengths.", "The mean indices, the absorption, its onsets and the efficiency are from n and k averaged over the three principal polarisations, whose permittivities are the eigenvalues of the complex tensor. The electronic permittivity is the mean of those eigenvalues in the static limit, and so needn't be the mean index squared.", "Sunlight (AM1.5G) offers 4.0 mA/cm² above the band gap of 2.70 eV, of which a film 500 nm thick on a mirror, with no reflection at its front, absorbs 1.3. With only the radiative loss of a perfect absorber with that gap, a film's efficiency would be 2.9%. That is as uncertain as the absorption near the edge.", "The shift exceeds the gap that it corrects, so the strength of the absorption near the edge is uncertain. Where that absorption is strong, the index is uncertain too, even at long wavelengths. In a magnet one shift for all transitions is crude, and those within an ion's own shell, which colour many such crystals, are missing. With uranium, spin–orbit coupling could lower the edge by anything from almost nothing to about 1.2 eV, and no value from this spectrum is corrected for that. If p, d or f levels of uranium form a band edge, spin–orbit coupling mixes them, which can brighten a weak or forbidden transition, though not one that parity forbids, and can shrink the spread between polarisations. r²SCAN misplaces the f levels of uranium, so the transitions from or to them are unreliable.", "The HSE06 gap to which the spectrum is moved is itself unsure. Another state of the electrons lies only 0.6 meV per atom above the one that is taken, and has a gap of about 2.5 eV, so the shift hangs on a very small difference in energy."]}, "run_times": {"this_property": ["HSE06 single point with band energies, 2 runs (18 atoms, 30 k-points, bands at 9 k-points, spin-polarised): 14 to 74 min each on 16 vCPUs (Intel Xeon).", "PBEsol+U single point, 3 runs (18 atoms, 8 k-points, spin-polarised): 9 to 43 s each on 4 vCPUs (Intel Xeon), summing to 72 s.", "PBEsol+U search for the lowest filling of the orbitals (18 atoms, 8 k-points, spin-polarised, light settings): 6.7 min on 4 vCPUs (Intel Xeon).", "r²SCAN single point with independent-particle optics, 2 runs (18 atoms, 100 k-points, spin-polarised): 2.9 min (1 k-point for the optics, 50 empty bands) and 8.4 min (96 empty bands, k·p interpolation between the k-points) on 16 vCPUs.", "Together these used 27 vCPU-hours.", "Of these, the runs added for an absorption spectrum (methods run: r²SCAN) used 3.0 vCPU-hours.", "A calculation may also rest on runs that weren't added for it."]}}